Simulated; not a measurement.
{"formula": "Mg2CoNi2Zn5", "space_group": "P4/mbm", "property": "magnetic ground state among collinear orders", "method": {"name": "r²SCAN", "program": "dft", "known_error": "On metals of V to Ni other than oxides and halides in our tests, it told rightly whether a magnet has a net moment or is an antiferromagnet in 82 of 96, made strong magnets' net moments 14% too large on average, and gave moments to 13 of 22 that have no magnetic order. Its competing phases and elements may have used any of our builds. Put on one zero, their energies agreed within 0.13 meV per atom in nine of ten, but about one magnetic run in fifty ended in another state."}, "notes": ["The moments are spins alone, and a site's is that within a sphere whose radius is about 0.4 of its atom's shortest bond.", "r²SCAN puts the magnetic metals Cr, Fe and Co too low in energy beside many of their compounds, so one that has been made can seem unstable, most of all where that element is among its competing phases.", "Plain r²SCAN's moments in the antiferromagnetic metals that we tested were about right where the measured ones are large, but 1 to 2 μB too high where those are about 2 μB or less. Plain r²SCAN also gives moments, small or large, to many metals that have no magnetic order."], "caution": "Some of these results are doubtful; see the notes after them.", "values": {"magnetic_order": "antiferromagnetic", "kind_of_order_is_decided_in_this_method": true, "net_moment_μB_per_formula_unit": 0.0, "site_moments_μB": {"Co": [1.74, -1.74], "Ni": [0.07, -0.07, 0.0]}, "list_of_orders": [{"order": "parallel spins", "energy_meV_per_magnetic_atom": 0}, {"order": "the ground state's order (spins opposed in none of the Co–Co pairs at 3.76 Å and half at 6.11 Å)", "energy_meV_per_magnetic_atom": 1.3}, {"order": "spins opposed in none of the Co–Co pairs at 3.76 Å and all at 6.11 Å", "energy_meV_per_magnetic_atom": 11.8}, {"order": "spins opposed in half of the Co–Co pairs at 3.76 Å and none at 6.11 Å", "energy_meV_per_magnetic_atom": 20}, {"order": "spins opposed in all of the Co–Co pairs at 3.76 Å and all at 6.11 Å", "energy_meV_per_magnetic_atom": 51}]}, "structure": {"cell": {"a": 8.674, "c": 3.729}, "sites": [["Mg", "4g", 0.1743, 0.6743, 0], ["Co", "2a", 0, 0, 0], ["Ni", "4g", 0.379, 0.879, 0], ["Zn", "2c", 0, 0.5, 0.5], ["Zn", "8j", 0.069, 0.2004, 0.5]], "relaxed_in": "r²SCAN", "starting_structure": "a calculated one from the Alexandria database"}, "ground_state": {"method": "r²SCAN", "program": "dft", "energy_above_hull_meV_per_atom": 85}, "notes_on_the_results": {"notes": ["By their coarse meshes of k-points, the list's energies can be several meV off.", "Spins are parallel out to 3.73 Å, and opposed in half of the Co–Co pairs at 6.13 Å and in half at 7.18 Å. The spins form alternating (110) layers, 6.1 Å apart.", "This is the lowest state found from eight collinear starts. The list's distances and energies, per Co, are from rougher runs with fewer k-points, on the structure relaxed from parallel spins. With the two compared states relaxed and with the full k-points, this state lies 5.2 meV per Co below parallel spins. The list leaves out further states, from +59 up."]}}